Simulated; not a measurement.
{"formula": "Pd2O3", "space_group": "Cmmm", "property": "magnetic ordering temperature, exchange couplings and magnons", "method": {"name": "r²SCAN linear response, with a classical Monte Carlo", "program": "The DFT code and UppASD 6.0.2"}, "notes": ["These values belong to the calculated collinear order, which may well not be the real one, and another order would have others.", "The spins are turned slightly, with all the electrons free to relax, and the energy is mapped on E = −Σ J e·e over pairs of unit vectors, so a positive J favours parallel spins.", "The model leaves out anisotropy, which can hold a collinear order against a small gain.", "The Curie–Weiss temperature is much rougher than an ordering temperature, and can have the wrong sign where couplings compete.", "A coupling's neighbours are the number of such pairs that an atom of its first site has, on average.", "An element's sites are numbered as they come in the structure.", "The remaining notes are on the crystal's structure and ground state.", "Without a U, r²SCAN can turn an insulating oxide or halide with moments into a metal.", "r²SCAN can give a metal moments that are too large, or that the real one lacks, and can choose the wrong order."], "caution": "Some of these results are doubtful; see the notes after them.", "values": {"curie_temperature_K": null, "mean_field_temperature_K": null, "curie_weiss_temperature_K": 34, "model_keeps_the_order": false, "magnon_bandwidth_meV": null, "mean_spins_with_what_they_induce_μB": {"Pd1": 0.31}, "chief_couplings": [{"pair": "Pd1–Pd1", "distance_Å": 3.07, "neighbours": 2, "J_meV": 4.9}, {"pair": "Pd1–Pd1", "distance_Å": 6.14, "neighbours": 2, "J_meV": -1.19}, {"pair": "Pd1–Pd1", "distance_Å": 6.23, "neighbours": 4, "J_meV": 0.08}, {"pair": "Pd1–Pd1", "distance_Å": 7.37, "neighbours": 2, "J_meV": -0.35}, {"pair": "Pd1–Pd1", "distance_Å": 7.98, "neighbours": 4, "J_meV": 0.11}, {"pair": "Pd1–Pd1", "distance_Å": 8.75, "neighbours": 8, "J_meV": 0.11}]}, "structure": {"cell": {"a": 7.366, "b": 10.049, "c": 3.07}, "sites": [["Pd", "2a", 0, 0, 0], ["Pd", "2b", 0.5, 0, 0], ["Pd", "4f", 0.25, 0.25, 0.5], ["O", "4j", 0, 0.1411, 0.5], ["O", "8p", 0.1993, 0.3716, 0]], "relaxed_in": "r²SCAN", "starting_structure": "a calculated one from the Open Quantum Materials Database"}, "ground_state": {"method": "r²SCAN", "program": "dft", "energy_above_hull_meV_per_atom": 0, "magnetic_order": "ferromagnetic", "kind_of_order_is_decided_in_this_method": false}, "notes_on_the_results": {"notes": ["No d or f shell in it has a moment of over 0.25 μB, so the model takes the atoms with the largest moments for its spins. Such moments needn't act as rigid spins, so its temperatures may be far off.", "An oxide or a halide without a gap is often a false metal, whose couplings can be far from the real crystal's.", "In this calculation it is a metal.", "All of one atom's couplings add up to: Pd1 +8.85 meV. The model fades them out between 12 and 24 Å, and each sum is of the faded ones, though the chief couplings are given whole.", "Cooled in UppASD, the model ends in a spiral with a period of about 29 Å, 0.09 meV per spin below this order. That gain is 2.0% of the cooled state's energy. In that state the Pd1–Pd1 pairs at 7.37 Å that are parallel in this order have a mean cosine of 0.00, and the Pd1–Pd1 pairs at 7.98 Å that are parallel in this order have a mean cosine of 0.00.", "In a classical Monte Carlo (UppASD) the cooled state orders at 14 K, against 35 K in mean field. Since that state isn't the collinear order that was calculated, neither of its temperatures is given as a value. Couplings from small turns may not hold so far from the calculated order, so they suggest only that turning some spins would lower it. Moments this small change their size as they turn, which the model leaves out, so the temperatures may be wrong by a factor of two or more.", "The response is on a k-mesh of 1,024 points, with a smearing of 0.1 eV.", "A metal's distant couplings converge slowly. In our test on 142 metals of up to 16 atoms, by the force theorem, a k-mesh 1.5 times as fine, with the couplings faded out by 36 Å, changed the mean-field temperature by a median 1%. It changed those stiffnesses and magnon speeds that we would give as values by a median 3%, and one in ten by over 14%, and it reversed the order's stability against small turns in 9 of the metals.", "The remaining notes are on the crystal's structure and ground state.", "The magnetic order is undecided, since the lowest states are too close to rank with confidence."]}, "run_times": {"this_property": ["r²SCAN single point (10 atoms, 144 k-points, spin-polarised, light settings): 14 s on 4 vCPUs (AMD EPYC).", "r²SCAN single point with exchange couplings (10 atoms, 1,024 k-points, spin-polarised): 10 min on 8 vCPUs (Intel Xeon).", "UppASD, classical Heisenberg Monte Carlo temperature scan with the model's ground state (1 spin and 248 couplings per cell, supercells of some thousands of spins): 2.3 min on 2 vCPUs (Intel Xeon).", "Together these used 87 vCPU-minutes."]}}